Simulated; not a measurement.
{"formula": "SrMnFeAs2", "space_group": "I-4m2", "property": "plasma frequency and Fermi velocity", "method": {"name": "r²SCAN", "program": "The DFT code and BoltzTraP2 26.3.1", "known_error": "In our tests on 28 metals, its plasma frequencies missed the measured ones by 13% in the median and were mostly too high, most of all in the magnets Fe and FeSn, at 1.7 and 2.6 times the measured."}, "notes": ["BoltzTraP2 interpolated the bands from 672 irreducible k-points. The sums over the Fermi surface are at 300 K, without spin–orbit coupling, averaged over magnetic domains. The plasma frequency is Drude's, unscreened. All electrons are taken to have one mean free path λ, which isn't calculated. Correlations that make electrons heavier are left out.", "These are the figures of the magnetic order that is given, and can change much with that order.", "The remaining notes are on the crystal's structure and ground state.", "r²SCAN puts the magnetic metals Cr, Fe and Co too low in energy beside many of their compounds, so one that has been made can seem unstable, most of all where that element is among its competing phases.", "r²SCAN can give a metal moments that are too large, or that the real one lacks, and can choose the wrong order."], "caution": "Some of these results are doubtful; see the notes after them.", "structure": {"cell": {"a": 3.996, "c": 13.025}, "sites": [["Sr", "2a", 0, 0, 0], ["Mn", "2c", 0, 0.5, 0.25], ["Fe", "2d", 0, 0.5, 0.75], ["As", "4e", 0, 0, 0.3637]], "relaxed_in": "r²SCAN", "starting_structure": "a calculated one from the Alexandria database"}, "values": {"plasma_frequency_eV": 0.33, "rms_fermi_velocity_1e5_m_per_s": 1.34, "resistivity_times_mean_free_path_1e-16_ohm_m2": 678, "lowest_plasma_frequency_eV": 0.28, "highest_plasma_frequency_eV": 0.34, "resistivity_times_mean_free_path_along_best_axis_1e-16_ohm_m2": 628, "resistivity_times_mean_free_path_along_worst_axis_1e-16_ohm_m2": 808}, "ground_state": {"method": "r²SCAN", "program": "dft", "energy_above_hull_meV_per_atom": 39, "magnetic_order": "antiferromagnetic"}, "notes_on_the_results": {"notes": ["The plasma frequency is 0.34 eV in the ab plane and 0.28 along c, with a root mean square of 0.33. On their own k-mesh, these sums have 0.047 states per eV and atom at the Fermi level.", "The resistivity times λ is 628 × 10⁻¹⁶ Ω m² in the ab plane and 808 along c, with a harmonic mean of 678.", "In this method it has few carriers, whose number rests on a slight overlap of the bands, so these figures are only rough.", "The remaining notes are on the crystal's structure and ground state.", "In its magnetic order, a distortion strains the crystal by up to 1.5% and shifts atoms by up to 0.08 Å, which is averaged out in the structure that is given.", "The ground state's bands, in r²SCAN, touch or overlap only slightly, and that functional can close a real gap."]}, "run_times": {"this_property": ["r²SCAN single point with band energies, 8 runs (20 atoms, 240 k-points, spin-polarised): from 78 s (bands at 52 k-points) to 5.7 min (bands at 320 k-points) on 16 vCPUs (AMD EPYC), summing to 30 min.", "BoltzTraP2, band interpolation and Boltzmann transport, 4 runs (20 atoms, 10 bands): from 3 s (52 irreducible k-points) to 5 s (672 irreducible k-points) on 4 vCPUs (AMD EPYC), summing to 14 s.", "Together these used 7.9 vCPU-hours."]}}